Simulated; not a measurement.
{"material": "amorphous La₆₈Hf₂₄Si₈ oxide", "family": "amorphous high-κ oxides", "design": {"base": "La", "second": "Hf", "second_percent": 24, "third": "Si", "third_percent": 8, "fourth": null, "fourth_percent": 0, "nitrogen": 0}, "nominal_atomic_percent": {"Hf": 9.02, "La": 25.56, "O": 62.41, "Si": 3.01}, "method": "One cell of this glass, which learned potentials quenched from the melt and DFT then relaxed. One cell's values scatter about the glass's. Springs kept the hot anions from pairing. So fast a quench leaves more disorder than a real glass has, and the composition may really crystallise or unmix. VASP then calculated the cells in r²SCAN+rVV10 at one k-point, without spin. A cell counts as relaxed if no force is over 0.15 eV/Å. A learned potential proposes how the ions follow a strain or a field, and directions in which it slides are pinned. That can leave one cell's modulus a fifth too high. The moduli are Voigt's averages, an upper bound. Neighbours are counted within 1.32 times the cation's usual distance to its three nearest anions, and their means are over the cations. The mean bond length averages each kind of bond's median. The formation energy is from the elements' crystals and molecules, whose runs had their own cutoff and k-meshes, with no correction. The electrons' responses are plain r²SCAN's. The spectrum is of independent electrons on a finer mesh, with the empty bands raised by HSE06's shift. Tauc's line is fitted where α is 30,000 to 200,000 per cm, and no gap is given where it ends well below the cells' lowest transitions. The index is at 633 nm, from ε∞ in a finite field, with that spectrum's dispersion.", "check_against_measurements": {"summary": "Against measurements on dense films and bulk glasses of oxides and oxynitrides, this method's mean error, and its root-mean-square error in a change, were: density 1% low and 5% (45 cases); Young's modulus 18% low and 21% (29 cases); index 1% high and 3% (34 cases); dielectric constant κ 3% low and 37% (76 cases); Tauc gap 13% low and 23% (31 cases, and 1 with no value). Over amorphous materials of all sorts, they were 1% high and 2% for 50 bond lengths, and 1% high and 13% for 53 coordination numbers. No formation energy or thermal conductivity was compared.", "properties": {"density": {"bar": "met", "least_change_taken_as_resolved": "12%"}, "Young's modulus": {"bar": "missed, with an error in a change of 21% (23% among films), against a bar of 11% and 64% for predicting no change", "least_change_taken_as_resolved": "26%"}, "refractive index": {"bar": "missed, with an error in a change of 4.1% among films, against a bar of 3.5% and 19% for predicting no change", "least_change_taken_as_resolved": "7%"}, "dielectric constant κ": {"bar": "missed, with an error in a change of 37% (45% among films), against a bar of 15% and 90% for predicting no change", "least_change_taken_as_resolved": "57%"}, "Tauc gap": {"bar": "missed, with an error in a change of 23%, against a bar of 9% and 39% for predicting no change", "least_change_taken_as_resolved": "26%"}, "mean bond length": {"bar": "missed, with an error in a change of 2.7% among films, against a bar of 2% and 22% for predicting no change", "least_change_taken_as_resolved": "4%"}, "mean coordination number": {"bar": "missed, with an error in a change of 13% (15% among films), against a bar of 10% and 69% for predicting no change", "least_change_taken_as_resolved": "17%"}}}, "known_limit": "In the comparison with measurements, five of nine films with much La or Zr had a calculated κ of 1.6 to 1.8 times the measured one, though two of LaLuO₃ had a third too little. So a rise in κ that comes from adding either may not be real.", "atoms_in_the_cell": {"Hf": 9, "La": 26, "O": 63, "Si": 3}, "density_g_per_cm3": 6.437, "youngs_modulus_gpa": 86.563, "mean_coordination": 6.184, "mean_bond_length_angstrom": 2.331, "formation_energy_ev_per_atom": -3.681, "static_dielectric_constant": 20.211, "refractive_index": 1.996, "tauc_gap_ev": 5.122, "bulk_modulus_gpa": 83.52, "shear_modulus_gpa": 32.61, "electronic_dielectric_constant": 3.87, "hse06_gap_between_levels_at_gamma_ev": 4.663, "failures": [], "structure_from_the_learned_potential": {"cubic_cell_side_angstrom": 11.737, "positions_angstrom": {"Hf": [[7.17, 9.282, 3.57], [2.201, 2.173, 1.187], [5.886, 3.769, 8.061], [3.662, 4.815, 0.618], [10.807, 7.657, 10.528], [4.941, 10.104, 9.47], [11.734, 4.342, 4.919], [3.348, 0.774, 7.904], [8.038, 3.441, 5.563]], "La": [[11.479, 2.409, 7.616], [4.705, 6.856, 8.766], [7.917, 9.999, 0.207], [4.948, 1.536, 10.898], [9.5, 0.113, 3.506], [1.029, 9.513, 8.277], [4.005, 11.08, 2.458], [10.878, 8.498, 5.313], [7.973, 1.045, 9.182], [3.899, 9.516, 6.073], [7.668, 4.729, 10.975], [1.301, 0.186, 4.966], [2.379, 8.146, 11.38], [9.08, 6.259, 2.852], [5.828, 5.857, 5.101], [3.289, 2.966, 4.395], [2.339, 3.965, 9.177], [6.451, 2.805, 2.687], [11.309, 11.446, 11.206], [1.138, 6.377, 2.467], [7.765, 9.042, 6.888], [6.02, 0.669, 5.626], [10.286, 5.749, 7.803], [2.082, 6.316, 6.418], [5.574, 7.487, 1.186], [11.14, 4.122, 0.086]], "O": [[4.099, 4.847, 7.603], [0.58, 9.378, 10.596], [3.693, 1.335, 5.972], [6.732, 2.891, 9.705], [1.648, 4.296, 1.222], [11.703, 3.911, 9.606], [0.027, 7.34, 8.781], [7.303, 7.401, 4.35], [7.779, 4.567, 3.912], [3.257, 3.145, 11.21], [11.496, 6.288, 5.512], [1.483, 8.496, 6.19], [4.022, 3.375, 2.092], [6.327, 5.388, 9.217], [6.179, 10.019, 5.226], [9.266, 7.419, 6.755], [5.688, 5.138, 0.678], [8.346, 11.379, 7.245], [7.126, 4.898, 6.707], [3.014, 10.544, 4.332], [1.414, 9.143, 1.744], [9.581, 9.229, 10.675], [2.12, 11.107, 7.049], [7.73, 10.881, 2.389], [8.997, 0.309, 11.429], [10.533, 9.88, 7.291], [3.255, 5.916, 10.56], [7.055, 1.959, 0.518], [10.375, 0.409, 8.691], [0.791, 4.52, 7.111], [4.322, 7.24, 6.241], [3.316, 6.649, 1.506], [0.485, 1.72, 0.308], [8.884, 9.775, 4.664], [0.259, 6.758, 0.152], [1.7, 1.818, 8.438], [9.349, 1.867, 1.868], [11.042, 8.029, 2.845], [10.684, 10.382, 1.433], [4.981, 11.148, 7.589], [7.903, 1.73, 4.48], [10.639, 0.504, 6.054], [4.886, 8.91, 11.235], [3.234, 8.802, 9.012], [6.451, 11.273, 10.252], [9.235, 2.776, 11.008], [3.427, 0.697, 0.667], [2.144, 1.354, 3.011], [9.968, 3.806, 6.033], [7.749, 8.125, 1.749], [4.413, 2.387, 8.641], [9.57, 6.15, 10.064], [6.072, 8.721, 8.459], [3.599, 11.601, 9.76], [7.156, 2.319, 7.132], [9.09, 5.131, 0.996], [1.964, 5.071, 4.428], [11.677, 10.383, 3.759], [5.551, 3.494, 4.876], [5.288, 9.075, 2.735], [11.142, 4.847, 3.09], [5.239, 0.995, 3.445], [0.795, 2.523, 5.25]], "Si": [[9.982, 11.386, 7.26], [8.676, 1.756, 0.431], [11.686, 9.489, 2.367]]}}, "structure_relaxed_by_dft": {"cubic_cell_side_angstrom": 11.763, "positions_angstrom": {"Hf": [[7.181, 9.31, 3.556], [2.222, 2.19, 1.197], [5.9, 3.775, 8.094], [3.679, 4.838, 0.62], [10.846, 7.649, 10.532], [4.956, 10.126, 9.49], [0.015, 4.355, 4.951], [3.351, 0.774, 7.932], [8.053, 3.437, 5.59]], "La": [[11.518, 2.419, 7.644], [4.737, 6.88, 8.8], [7.978, 10.021, 0.217], [4.953, 1.536, 10.918], [9.515, 0.113, 3.525], [1.025, 9.529, 8.292], [3.976, 11.13, 2.492], [10.908, 8.528, 5.319], [7.996, 1.036, 9.213], [3.901, 9.535, 6.101], [7.676, 4.721, 11.02], [1.294, 0.196, 4.987], [2.38, 8.161, 11.409], [9.101, 6.263, 2.87], [5.857, 5.858, 5.138], [3.318, 2.976, 4.409], [2.354, 3.966, 9.208], [6.496, 2.798, 2.699], [11.359, 11.495, 11.234], [1.134, 6.376, 2.468], [7.773, 9.099, 6.893], [6.024, 0.682, 5.653], [10.286, 5.782, 7.789], [2.079, 6.345, 6.44], [5.586, 7.516, 1.192], [11.163, 4.137, 0.06]], "O": [[4.111, 4.862, 7.645], [0.573, 9.393, 10.607], [3.692, 1.342, 5.998], [6.753, 2.885, 9.721], [1.66, 4.306, 1.218], [11.74, 3.877, 9.613], [0.028, 7.348, 8.774], [7.275, 7.4, 4.299], [7.793, 4.567, 3.933], [3.272, 3.158, 11.245], [11.503, 6.31, 5.53], [1.473, 8.52, 6.205], [4.034, 3.386, 2.097], [6.333, 5.39, 9.26], [6.187, 10.049, 5.222], [9.267, 7.46, 6.746], [5.709, 5.155, 0.699], [8.378, 11.411, 7.277], [7.159, 4.903, 6.752], [2.981, 10.542, 4.362], [1.409, 9.189, 1.721], [9.583, 9.185, 10.686], [2.098, 11.156, 7.079], [7.744, 10.917, 2.397], [9.037, 0.317, 11.439], [10.566, 9.903, 7.296], [3.259, 5.939, 10.593], [7.067, 1.962, 0.508], [10.424, 0.41, 8.711], [0.793, 4.533, 7.112], [4.339, 7.257, 6.262], [3.323, 6.666, 1.512], [0.496, 1.718, 0.322], [8.892, 9.782, 4.656], [0.259, 6.754, 0.141], [1.716, 1.831, 8.469], [9.345, 1.862, 1.881], [11.074, 8.049, 2.847], [10.688, 10.4, 1.412], [4.99, 11.18, 7.611], [7.936, 1.725, 4.507], [10.669, 0.501, 6.052], [4.882, 8.896, 11.226], [3.251, 8.832, 8.975], [6.46, 11.296, 10.289], [9.25, 2.791, 11.041], [3.437, 0.696, 0.673], [2.166, 1.361, 3.021], [9.989, 3.807, 6.053], [7.769, 8.163, 1.746], [4.424, 2.386, 8.67], [9.626, 6.111, 10.083], [6.093, 8.754, 8.467], [3.611, 11.62, 9.784], [7.167, 2.322, 7.158], [9.102, 5.144, 1.006], [1.976, 5.094, 4.447], [11.692, 10.424, 3.744], [5.59, 3.48, 4.937], [5.301, 9.149, 2.694], [11.172, 4.879, 3.12], [5.243, 1.027, 3.466], [0.814, 2.538, 5.265]], "Si": [[10.023, 11.418, 7.275], [8.696, 1.754, 0.429], [11.703, 9.517, 2.356]]}}, "run_times": ["melt and quench on the learned potential PET-MAD-S 1.6 (with VASP's single points, to correct its pressure), 6 runs (96 to 101 atoms): 10,901 to 15,154 s each on 4 vCPUs (AMD EPYC).", "r²SCAN+rVV10 relaxation in VASP, 6 runs (96 to 101 atoms): 840 to 1,819 s each on 16 vCPUs (AMD EPYC).", "r²SCAN response to a field in VASP, 4 runs (101 atoms): 2,011 to 5,510 s each on 16 vCPUs (AMD EPYC, Intel Xeon).", "r²SCAN+rVV10 force constants in VASP, 4 runs (101 atoms): 1,359 to 2,274 s each on 16 vCPUs (AMD EPYC, Intel Xeon).", "r²SCAN+rVV10 elastic constants in VASP, 6 runs (96 to 101 atoms): 1,821 to 5,592 s each on 16 vCPUs (AMD EPYC, Intel Xeon).", "HSE06 levels in VASP, 4 runs (101 atoms): 359 to 622 s each on 16 vCPUs (AMD EPYC, Intel Xeon).", "r²SCAN optical spectrum in VASP, 4 runs (101 atoms): 1,733 to 1,915 s each on 16 vCPUs (AMD EPYC)."]}